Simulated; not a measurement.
{"formula": "FeRuO4", "space_group": "I4_1md", "property": "lattice thermal conductivity", "of": {"temperature_K": 300}, "method": {"name": "the phonons' Boltzmann equation with three-phonon, four-phonon and isotope scattering but none by spins, and wave-like tunnelling between branches, on forces from r²SCAN+U", "program": "The DFT code, phono3py 4.13 and FourPhonon 1.3, with our own scripts for the force constants", "known_error": "In our test of r²SCAN near 300 K on 44 crystals that are bonded in three dimensions, it lay typically 13% above single crystals' measured values and 50% above polycrystals', and one in ten was off by a factor of 2. None of those was a metal or a magnet, or held hydrogen."}, "notes": ["Fe and Ru are ordered here on sites with like surroundings, over which a real sample may mix them at random. The conductivity is the ordered model's. Scattering by disorder is left out, so the disordered alloy's may be several times lower, above all where it mixes unlike masses.", "The conductivity is a mean over directions, for the perfect lattice as it is at 0 K, whether or not that survives to this temperature.", "The force constants were fitted to the forces in 118 randomly displaced supercells, with Born charges found by perturbation theory with PBEsol+U, on the crystal as relaxed in that, with a U of 3.5 eV on Fe and 3.5 eV on Ru.", "The forces are those of the antiferromagnetic state that was calculated, at 0 K. Heat that the spins carry is left out, and so is their scattering of phonons. That scattering would lower the lattice's part, above all where the spins are disordered. In our test at 300 K, MnF₂, MnO and MnTe, and NiO and Fe₂O₃ with a U, came out at 0.7 to 1.4 times their measured conductivities, but Cr₂O₃ at 3.4 times.", "The strongest bonds set the cubic forces' share, which says little of a loosely held atom.", "The carriers' medians are weighted by the heat that each mode carries, and that of the free path needn't be the product of the other two. These medians follow whichever modes still carry the heat, so more scattering can raise them.", "Branches are counted from the lowest at each wavevector.", "The phonons' mesh has 686 wavevectors, and a listed mode's share of the heat is that of all its equivalent wavevectors together. The modes nearest Γ also stand for the longer waves that the mesh misses, so their shares, and those of the lowest frequencies, depend on the mesh.", "Tunnelling between branches is in the conductivity, and is left out of the shares of the heat and of the medians.", "An element's sites are numbered in the order in which the structure lists them.", "The heat capacity and the diffusivity too are the vibrations' alone.", "Wavevectors q are in the reciprocal axes of the conventional cell.", "The remaining notes are on the crystal's structure and ground state.", "r²SCAN+U can choose the wrong magnetic order, or give one to a crystal that really has none."], "caution": "The crystal's structure or ground state is in some doubt; see the notes after the results.", "structure": {"cell": {"a": 6.468, "c": 6.033}, "sites": [["Fe", "4a", 0, 0, 0], ["Ru", "4a", 0, 0, 0.4877], ["O", "8b", 0, 0.1981, 0.2525], ["O", "8b", 0, 0.1974, 0.7339]], "relaxed_in": "r²SCAN+U (U = 2.5 eV on Fe)", "starting_structure": "a calculated one from the Alexandria database"}, "values": {"conductivity_W_per_m_K": 15, "conductivity_by_axis_W_per_m_K": {"a": 14, "b": 14, "c": 16}, "isotopically_pure_conductivity_W_per_m_K": 15, "conductivity_in_100_nm_grains_W_per_m_K": 9.1, "conductivity_by_axis_within_one_100_nm_grain_W_per_m_K": {"a": 8.8, "b": 8.8, "c": 9.8}, "frequency_below_which_heat_is_carried_in_100_nm_grains_cm-1": {"50%": 116, "90%": 231}, "percent_of_heat_by_the_lowest_three_branches_in_100_nm_grains": 61, "lattice_thermal_diffusivity_mm2_per_s": 5.1, "isochoric_heat_capacity_MJ_per_m3_K": 2.95, "heat_carriers": {"median_free_path_nm": 56, "median_speed_km_per_s": 3.8, "median_lifetime_ps": 12, "percent_of_heat_capacity_that_carries_half_the_heat": 1.0}, "frequency_below_which_heat_is_carried_cm-1": {"50%": 86, "90%": 203}, "percent_of_heat_by_frequency_cm-1": {"0 to 25": 4, "25 to 50": 16, "50 to 75": 23, "75 to 100": 17, "100 to 125": 10, "125 to 150": 8, "150 to 175": 6, "175 to 200": 5, "200 to 225": 4, "225 to 250": 2, "over 250": 5}, "percent_of_heat_by_branch": {"1": 34, "2": 23, "3": 18, "4": 2, "5": 5, "6": 6, "7 to 36": 12}, "modes_that_carry_the_most_heat": [{"branch": 2, "at": "q = (1/7, 0, 0)", "equivalent_wavevectors": 4, "frequency_cm-1": 31, "speed_km_per_s": 4.2, "lifetime_ps": 100, "percent_of_heat": 4.1}, {"branch": 1, "at": "q = (1/7, 0, 0)", "equivalent_wavevectors": 4, "frequency_cm-1": 18, "speed_km_per_s": 2.6, "lifetime_ps": 250, "percent_of_heat": 3.9}, {"branch": 1, "at": "q = (1/7, 0, 1/7)", "equivalent_wavevectors": 8, "frequency_cm-1": 38, "speed_km_per_s": 3.8, "lifetime_ps": 60, "percent_of_heat": 3.6}, {"branch": 3, "at": "q = (1/7, 0, 1/7)", "equivalent_wavevectors": 8, "frequency_cm-1": 87, "speed_km_per_s": 7.7, "lifetime_ps": 14, "percent_of_heat": 3.6}, {"branch": 3, "at": "q = (0, 0, 1/7)", "equivalent_wavevectors": 2, "frequency_cm-1": 65, "speed_km_per_s": 8.2, "lifetime_ps": 38, "percent_of_heat": 3.2}, {"branch": 3, "at": "q = (1/7, 0, 0)", "equivalent_wavevectors": 4, "frequency_cm-1": 63, "speed_km_per_s": 8.3, "lifetime_ps": 18, "percent_of_heat": 2.9}, {"branch": 2, "at": "q = (1/7, 0, 1/7)", "equivalent_wavevectors": 8, "frequency_cm-1": 50, "speed_km_per_s": 4.5, "lifetime_ps": 30, "percent_of_heat": 2.5}, {"branch": 3, "at": "q = (1/7, 1/7, 1/7)", "equivalent_wavevectors": 8, "frequency_cm-1": 97, "speed_km_per_s": 7.2, "lifetime_ps": 10, "percent_of_heat": 2.0}], "heat_capacity_weighted_anharmonic_linewidth_percent_of_frequency": 1.7, "cubic_forces_at_classical_thermal_displacements_percent_of_harmonic": 15, "four_phonon_percent_of_heat_carrying_phonons_scattering": 4, "tunnelling_percent_of_conductivity": 3}, "ground_state": {"method": "r²SCAN+U", "program": "dft", "energy_above_hull_meV_per_atom": 0, "magnetic_order": "antiferromagnetic"}, "notes_on_the_results": {"notes": ["The conductivity would be 4% higher without four-phonon scattering, and 1% higher in the relaxation-time approximation.", "Our own correction for the longest sound waves, which phono3py's mesh samples poorly, gives 14% of the conductivity.", "The grains' walls are taken to scatter every phonon. The conductivity in grains includes 0.46 W/(m K) of tunnelling, which was calculated again with the walls' scattering added to the modes' widths. The values by axis within one grain include tunnelling.", "Tunnelling isn't calculated again for the mean values without four-phonon scattering and with one isotope of each element, but is held at 0.46 W/(m K).", "By the fitted force constants, the lowest optical mode at Γ is 121 cm⁻¹, moving the atoms mostly perpendicular to c, with 100% of its kinetic energy on O (56% on O1 and 44% on O2); and the lowest mode of the waves that double the cell, at q = (1/2, 0, 1/2), is 101 cm⁻¹, moving the atoms mostly perpendicular to c, with 66% of its kinetic energy on Ru, 18% on O and 16% on Fe. A mode can be low because its atoms are heavy, so these shares needn't show which atom is held most loosely.", "A separate calculation of its harmonic spectrum, by frozen waves, found no imaginary mode at its own wavevectors.", "The remaining notes are on the crystal's structure and ground state.", "The crystal has moments on Ru, which has no U, and in our tests on such compounds the gap in r²SCAN+U was typically a third of HSE06's.", "The ground state leaves out spin–orbit coupling, which is strong on Ru, and can change or remove the moments, and with them the order and any gap."]}, "run_times": {"this_property": ["Drawing of randomly displaced supercells: 2 s on 4 vCPUs (AMD EPYC).", "r²SCAN+U single point, 122 runs (spin-polarised): from 23 s (48 atoms, 3×3×3 k-mesh) to 4.0 min (60 atoms, 96 k-points) on 16 vCPUs (AMD EPYC), summing to 2.1 h.", "PBEsol+U single point, 10 runs (12 atoms, spin-polarised): from 7 s (45 k-points, light settings) to 32 s (360 k-points) on 4 vCPUs (AMD EPYC), summing to 2.6 min.", "PBEsol+U search for the lowest filling of the orbitals, 2 runs (12 atoms, 3×3×3 k-mesh, spin-polarised, light settings): 7 to 8 s each on 4 vCPUs (AMD EPYC).", "PBEsol+U relaxation (12 atoms, 192 k-points, spin-polarised, 6 steps): 13 s on 16 vCPUs (AMD EPYC).", "PBEsol+U single point with band energies (12 atoms, 7×7×7 k-mesh, bands at 149 k-points, spin-polarised): 19 s on 16 vCPUs (AMD EPYC).", "PBEsol+U single point with band energies (12 atoms, 7×7×7 k-mesh, bands at 18 k-points, spin-polarised): 22 s on 4 vCPUs (AMD EPYC).", "PBEsol+U DFPT permittivity and Born charges with their ground state (12 atoms, 7×7×7 k-mesh, further k-points of its own for the field's response, spin-polarised): 79 s on 16 vCPUs (AMD EPYC).", "phono3py and FourPhonon, phonon Boltzmann transport with three-phonon scattering and randomly sampled four-phonon processes, after a fit of force constants to given forces (12 atoms, 686 three-phonon q-points): 2.8 min on 16 vCPUs (Intel Xeon).", "Together these used 34 vCPU-hours."]}}